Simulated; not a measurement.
{"formula": "NiPdAu2Bi6", "space_group": "P2_1/c", "property": "Bader charges", "method": {"name": "r²SCAN+rVV10, with Bader's analysis of the density", "program": "our DFT code", "known_error": "In our tests on over 100 crystals, our DFT code's and VASP's mean charges of an element differed by 0.01 e in the median, and by about 0.3 e at most, in perchlorates, where our DFT code's match a calculation with all the electrons."}, "notes": ["Sites are numbered by element in the order of the structure's list, and are given only where an element's atoms differ by 0.05 e or more.", "A Bader charge is not an oxidation state: in a salt it's usually smaller, and in an alloy it also counts how the atoms share the space.", "Our own script averages the atoms' charges, and gives any maximum of the density on a bond between two like atoms of a non-metal or metalloid to those atoms.", "Electrons between the atoms, as in an electride, count as an atom's unless the density has a maximum there.", "The values leave out spin–orbit coupling."], "structure": {"cell": {"a": 7.368, "b": 6.834, "c": 11.885, "beta": 124.77}, "sites": [["Ni", "2a", 0, 0, 0], ["Pd", "2d", 0.5, 0, 0.5], ["Au", "4e", 0.3448, 0.1626, 0.8093], ["Bi", "4e", 0.0701, 0.5099, 0.743], ["Bi", "4e", 0.2245, 0.6632, 0.0805], ["Bi", "4e", 0.3792, 0.1714, 0.0843]], "relaxed_in": "r²SCAN+rVV10", "starting_structure": "a calculated one from the Alexandria database"}, "values": {"mean_charges_e": {"Ni": -0.3, "Pd": -0.39, "Au": -0.6, "Bi": 0.32}, "charges_of_unlike_sites_e": {"Bi1": 0.24, "Bi2": 0.32, "Bi3": 0.39}, "mean_basin_volumes_Å3": {"Ni": 14.9, "Pd": 19.8, "Au": 24.0, "Bi": 27.2}}, "ground_state": {"method": "r²SCAN+rVV10", "program": "our DFT code", "energy_above_hull_meV_per_atom": 52, "magnetic_order": "none"}, "run_times": {"this_property": ["Our DFT code, r²SCAN+rVV10 single point with Bader charges (20 atoms, 200 k-points): 56 s on 16 vCPUs (Intel Xeon)."]}}